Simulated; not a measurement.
{"formula": "Sr3AuAl3Ge2", "space_group": "P-62m", "property": "plasma frequency and Fermi velocity", "method": {"name": "r²SCAN", "program": "The DFT code and BoltzTraP2 26.3.1", "known_error": "In our tests on 28 metals, its plasma frequencies missed the measured ones by 13% in the median and were mostly too high, most of all in the magnets Fe and FeSn, at 1.7 and 2.6 times the measured."}, "notes": ["BoltzTraP2 interpolated the bands from 96 irreducible k-points. The sums over the Fermi surface are at 300 K, without spin–orbit coupling. The plasma frequency is Drude's, unscreened. All electrons are taken to have one mean free path λ, which isn't calculated. Correlations that make electrons heavier are left out."], "structure": {"cell": {"a": 7.295, "c": 4.565}, "sites": [["Sr", "3f", 0.4264, 0, 0], ["Au", "1a", 0, 0, 0], ["Al", "3g", 0.7698, 0, 0.5], ["Ge", "2d", "1/3", "2/3", 0.5]], "relaxed_in": "r²SCAN", "starting_structure": "a calculated one from the Alexandria database"}, "values": {"plasma_frequency_eV": 2.34, "rms_fermi_velocity_1e5_m_per_s": 5.35, "resistivity_times_mean_free_path_1e-16_ohm_m2": 49.3, "lowest_plasma_frequency_eV": 2.26, "highest_plasma_frequency_eV": 2.5, "resistivity_times_mean_free_path_along_best_axis_1e-16_ohm_m2": 41.5, "resistivity_times_mean_free_path_along_worst_axis_1e-16_ohm_m2": 54.4}, "ground_state": {"method": "r²SCAN", "program": "dft", "energy_above_hull_meV_per_atom": 62, "magnetic_order": "none"}, "notes_on_the_results": {"notes": ["The plasma frequency is 2.26 eV in the ab plane and 2.50 along c, with a root mean square of 2.34. On their own k-mesh, these sums have 0.17 states per eV and atom at the Fermi level.", "The resistivity times λ is 54.4 × 10⁻¹⁶ Ω m² in the ab plane and 41.5 along c, with a harmonic mean of 49.3."]}, "run_times": {"this_property": ["r²SCAN single point with band energies (9 atoms, 324 k-points, bands at 48 k-points): 25 s on 4 vCPUs (AMD EPYC).", "r²SCAN single point with band energies, 2 runs (9 atoms, 324 k-points): 12 s (bands at 96 k-points) and 18 s (bands at 320 k-points) on 16 vCPUs (AMD EPYC).", "BoltzTraP2, band interpolation and Boltzmann transport, 2 runs (9 atoms): 3 s (4 bands, 48 irreducible k-points) and 5 s (5 bands, 96 irreducible k-points) on 4 vCPUs (AMD EPYC).", "Together these used 10 vCPU-minutes."]}}